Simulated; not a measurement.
{"formula": "CrMn2Ru3", "space_group": "C2/c", "property": "plasma frequency and Fermi velocity", "method": {"name": "r²SCAN", "program": "The DFT code and BoltzTraP2 26.3.1", "known_error": "In our tests on 28 metals, its plasma frequencies missed the measured ones by 13% in the median and were mostly too high, most of all in the magnets Fe and FeSn, at 1.7 and 2.6 times the measured."}, "notes": ["BoltzTraP2 interpolated the bands from 2814 irreducible k-points. The sums over the Fermi surface are at 300 K, without spin–orbit coupling. The plasma frequency is Drude's, unscreened. All electrons are taken to have one mean free path λ, which isn't calculated. Correlations that make electrons heavier are left out.", "These are the figures of the magnetic order that is given, and can change much with that order.", "The remaining notes are on the crystal's structure and ground state.", "r²SCAN puts the magnetic metals Cr, Fe and Co too low in energy beside many of their compounds, so one that has been made can seem unstable, most of all where that element is among its competing phases.", "r²SCAN can give a metal moments that are too large, or that the real one lacks, and can choose the wrong order.", "r²SCAN's large moments on Mn made several metals' volumes over 5% too large in our tests."], "caution": "The crystal's structure or ground state is in some doubt; see the notes after the results.", "structure": {"cell": {"a": 13.351, "b": 5.34, "c": 4.658, "beta": 103.17}, "sites": [["Cr", "4e", 0, 0.1324, 0.25], ["Mn", "8f", 0.1674, 0.378, 0.534], ["Ru", "4e", 0, 0.631, 0.25], ["Ru", "8f", 0.1665, 0.1231, 0.022]], "relaxed_in": "r²SCAN", "starting_structure": "a calculated one from the Alexandria database"}, "values": {"plasma_frequency_eV": 2.25, "rms_fermi_velocity_1e5_m_per_s": 1.59, "resistivity_times_mean_free_path_1e-16_ohm_m2": 16.9, "lowest_plasma_frequency_eV": 2.07, "highest_plasma_frequency_eV": 2.46, "resistivity_times_mean_free_path_along_best_axis_1e-16_ohm_m2": 14.7, "resistivity_times_mean_free_path_along_worst_axis_1e-16_ohm_m2": 19.7}, "ground_state": {"method": "r²SCAN", "program": "dft", "energy_above_hull_meV_per_atom": 126, "magnetic_order": "antiferromagnetic"}, "notes_on_the_results": {"notes": ["The plasma frequency is 2.46 eV at 4° from c, 2.19 along b and 2.07 at 4° from the normal to the bc plane, with a root mean square of 2.25. On their own k-mesh, these sums have 1.03 states per eV and atom at the Fermi level.", "The resistivity times λ is 14.7 × 10⁻¹⁶ Ω m² at 3° from c, 17.1 along b and 19.7 at 3° from the normal to the bc plane, with a harmonic mean of 16.9.", "The remaining notes are on the crystal's structure and ground state.", "Against the structure on which the magnetic orders were first compared, the lowest one's relaxation strains the crystal by up to 1.9% and shifts atoms by up to 0.11 Å."]}, "run_times": {"this_property": ["r²SCAN single point with band energies, 14 runs (12 atoms, 576 k-points, spin-polarised): from 58 s (bands at 340 k-points) to 3.1 min (bands at 469 k-points) on 16 vCPUs, summing to 33 min.", "BoltzTraP2, band interpolation and Boltzmann transport, 4 runs (12 atoms, 20 bands): from 7 s (138 irreducible k-points) to 43 s (2,814 irreducible k-points) on 4 vCPUs (AMD EPYC), summing to 66 s.", "Together these used 8.9 vCPU-hours."]}}